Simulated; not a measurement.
{"film": "Mo", "face": "Mo(111)", "precursor": "MoF6", "co_reactants": ["N2H4"], "about": "A calculated cycle of thermal atomic layer deposition (ALD), in growth on one face of the film itself, so it says nothing of nucleation on another material. Its values are calculated, and use a measurement only where they say so. The precursor and the process may never have been tried, and volatility wasn't calculated. * marks an adsorbed species, (g) a gas and (s) a solid. Formulas show which atoms are joined, and no multiple bonds.", "caveat": "In rev-vdW-DF2's tests of this slab with Cl, CO and an adatom, a finer k-mesh than the energies' moved an energy of adsorption by up to 0.03 eV (1.5%), a wider cell (where the site was the same) by 0.010 eV (0.6%), and more held layers by 0.06 eV (3.7%), where the percentages are of those energies' mean size.", "series": ["Thermal ALD on Mo(111) with N2H4, in which the metal's precursor changes", "Thermal ALD on Mo(111) from MoF6, in which the co-reactant changes", "Thermal ALD from MoF6 and N2H4, in which the film or its face changes"], "conditions": "MoF6 at 10 Pa for 2 s, then N2H4 at 100 Pa for 10 s, each followed by 5 s in vacuum.", "method": {"slab": "The slab was cut from the crystal at rev-vdW-DF2's lattice (a = 3.149 Å), and is 9.7 Å thick, with its lowest 50% of atoms held. In rev-vdW-DF2 its surface energy is 8% above that of the lowest face that was tried, (110).", "dft": "Plane-wave PAW DFT in our DFT code. Each adsorbed fragment and each step was calculated alone on a slab about 11 to 14 Å wide. Learned potentials proposed poses and paths, and rev-vdW-DF2 gave the structures and the adsorbates' harmonic vibrations. r²SCAN+rVV10, optB88-vdW and RPBE are single points on those. optB88-vdW is close kin to rev-vdW-DF2, so their agreement shows little. RPBE has no dispersion, and can leave a molecule unbound on those structures, which acts as a false barrier to its landing, so its kinetics means little for bulky precursors.", "network": "The steps were listed by rule: the loss of each ligand, the scissions of small fragments, chosen transfers of H and of ligands, and the ways to volatile products. A step outside that list may be faster. A metal complex or silane that any of our cycles doses is taken only in the pose in which it lands, even where a step makes it on the face. Some have a form that is lower by 0.2 to about 2 eV, so such a step can be far too slow.", "rates": "Harmonic transition-state theory, on the adsorbates' own modes less a saddle's lowest, with those under 50 cm⁻¹ raised to that, and ideal gases with their full entropy. There's no tunnelling, and equivalent paths count once. Diffusion and a molecule's landing in its adsorbed state are assumed to have no barrier. An atom joins or leaves a solid, with no barrier, as a bare adatom. On a flat face a lone one usually lies well above the solid, so the last ligand may leave more easily at a real step or island. A metal atom can also do so with one of the face's O, as at a kink, and in a further run with one halogen. Either can give etching, which may or may not be real. Where DFT's layers of a compound film's own elements, or of Al or Zn, gather into islands, atoms also pass straight between those and the solids, which can speed etching as well as growth, though a step's values are a lone adatom's. Other atoms first have to leave theirs.", "simulation": "Our own mean-field rate equations, with 15 sites a nm² and nothing fitted to measurements, ran from the clean face for up to 100 cycles. Residues can go on building up for thousands, so even a growth that isn't marked as still changing may later fall, or stop. By-products never return, one with a metal, Si or B but no C or H leaves no faster than its vapour pressure in that functional allows (where it isn't also a reactant, and the calculated solids and 100 Pa of O2 can make it up; RPBE's is often many powers of ten above the others', and can give false etching), and the face keeps its structure. In a cycle, residues stay on top and block the face, and a solid that their chemical potentials favour is only noted. The precursor was also run by itself, on the steps that all its cycles on this face share, and once more with its metal's carbides, nitrides, oxides and phosphides free to grow and one atomic layer of the film within reach. Any carbon of its own can also become graphite, with no barrier, in a third such run, and in no other. In those three its own O, and its N except on a nitride, are crowded as its other fragments are. No other solid has a surface of its own, so the model can miss the growth of an oxide that ends a real window. The cycles ended sooner only where they repeated exactly, or were very slow to integrate. Any others are marked as still changing if their deposit varied by over 5% plus 0.005 atoms a nm² in the last 30, unless they swing. A swing's mean can depend on the time steps. Bare foreign adatoms that are under 1e-20 a site name no solid, unless the face also holds islands of them, or bare carbon chains.", "crowding": "A fragment's binding weakens as in DFT's layers of it, or of one with the same two or more atoms other than H, and steeply beyond the densest, which a small cell can make too sharp for a large ligand. Any other, and NH3, is raised by the layer's spreading pressure times its van der Waals footprint, and if it's volatile by at most its binding. Any attraction in DFT's layers is left out, unless single atoms gather into islands. A gas with a calculated vapour pressure counts as volatile above 1e-4 Pa, a sharp switch that can itself start or stop the growth. Only this cycle's own layers lend their curves, so another cycle on this face may crowd the same fragment differently. A molecule that may lie on top of the layer takes almost no room, so one that evaporates slowly can pile up past a layer. A metal complex's saddle is raised as its reactants are, and any other by the mean of its two sides. There are no hydrogen bonds between unlike species, so NH3 and H2O are hindered too much. In 5678 of our rev-vdW-DF2 calculations of a fragment or a saddle in a layer of another, made after this rule was chosen, the mean rise was 0.52 eV, and 0.80 eV by this rule, whose mean error was 0.50 eV (77% of the rises' mean size). 40% of those layers were of O, CO, Cl or F, and 75% on pure metals. A full layer can jam, since a step's products need their whole size in it, which can give a false lack of growth. Growth can be very sensitive to those sizes: making one residue 7% smaller cut one cycle's a hundredfold, and giving fragments that differ only in H their own sizes, in place of one, moved some onsets by over 200 K, in several functionals alike. The model also assumes that H crowds only H, that bare metal atoms crowd only each other, that a co-reactant's own O, N, halogen, Si, B, Al or Zn species crowd only each other (but for O beside a halide or oxide precursor), and that all the rest crowd each other. In DFT's layers those groups do crowd each other. The assumption stands in for a real layer's defects and for reactions on top of it, so the groups' amounts can add up to more than a real face holds. One further run has a single group."}, "checks_against_measurements": ["This model missed our pass mark against published processes (70% of each outcome right, and temperatures within 50 K, better than guessing their median and 75% in order). So did an earlier version, whose cases guided its changes. It ran at its own doses, on flat faces, and is fitted to no case, but wasn't built blind to any. Growth counted, self-limited or not, at any temperature that the paper tried, unless one foreign solid stayed favoured. The figures are rev-vdW-DF2's. Its new cases are too few for a pass. Of 6 processes that grew the metal, it grew it in 3, but all of those are just old cases with one more dose. In 6 that grew an oxide or a nitride, it grew no metal, but nothing else either. For 7 precursors, its temperatures of decomposition were a mean 219 K from the published ones (42% of the absolute temperature; +162 K with its sign), or 120 K (23%; +40 K) if their carbon can become graphite, against 85 K for guessing their median. Many of the published ones are only upper bounds, and one is disputed. On the old cases, which are no test of the changes, it grew the metal in 19 of the 24 that did (RPBE in 4, and rev-vdW-DF2 in 2 if every adsorbate crowds every other), and wrongly in 3 of the 11 that didn't. It was off by 78 K (16%; +58 K) in 18 lowest reported temperatures of growth, against 47 K for guessing, and by 267 K (50%; +255 K) in 8 of decomposition, or 126 K (24%; +37 K) with graphite, against 86 K. Temperatures outside 50 to 650 °C count as those ends, and without graphite 9 of the 15 precursors didn't decompose below 650 °C. Most of the processes that grew the metal burn the ligands of Ru, Rh or Ir, and none confirms the model's growth from a chloride, or of a silicide or an aluminide.", "The model also missed our pass mark on published processes for Co, Cu, Ni, Pt, W and four nitrides, with no silicide or aluminide among them. They were listed beforehand, but the model was then changed after runs on closely related cycles, and a few weren't calculated. In rev-vdW-DF2 it grew the metal in 13 of 15 that did (7 if every adsorbate crowds every other, and 4 in RPBE), though two of those were only a Cu precursor's own decomposition. The count stayed at 13 until more of nitrogen's steps were added, which made it 14, but that came after these results had been seen, so the gain is no test. It grew the metal in just 2 of 12 more that had been set aside as poorer tests. It grew a conducting nitride in 2 of 10 that did, and only from 450 °C. Of 28 that gave an oxide, another nitride or nothing, it wrongly grew the conductor in 11 (4 with that crowding), and nothing in 14. With O₂ or O₃ as the only co-reactant, all 12 processes of Co, Cu, Ni and W really gave oxides, but it gave the metal in 7. It was off by a mean 122 K (23% of the absolute temperature; +89 K with its sign) in 11 lowest reported temperatures of growth, most of all on the nitrides, against 79 K for guessing their median. In 11 temperatures of decomposition, many only bounds and none on Cu or Ni, it was off by 264 K (51%; +264 K), or 135 K (26%; +84 K) with graphite, against 66 K. Those figures count as 650 °C the 2 that didn't grow below that, and the 7 that didn't decompose (1 with graphite).", "Against the tabulated enthalpies of 26 whole reactions of 12 precursors (halides, carbonyls and RuO₄), for each molecule of precursor, the mean absolute error was 1.57 eV (47% of the mean size) in rev-vdW-DF2, 1.59 (47%) in r²SCAN+rVV10, 1.94 (57%) in optB88-vdW and 1.76 (52%) in RPBE. Every one was too far uphill in every method, so the methods' spread doesn't show this error. VASP repeated three of them in all but RPBE, and was a further 0.05 to 0.36 eV uphill (2% to 13% of the error). In rev-vdW-DF2, 93 differences between them of over 0.3 eV (5.1 on average) were 15% off, and 95% had the right sign. So rev-vdW-DF2 missed our pass mark (0.5 eV and 15%). For 3 that burn two precursors' ligands, the mean absolute error was 5.53 eV (8.9% of the mean size) in rev-vdW-DF2, 4.46 (7.1%) in r²SCAN+rVV10, 5.67 (9.1%) in optB88-vdW and 4.88 (7.8%) in RPBE. So rev-vdW-DF2 missed our pass mark (the same).", "Against 15 barriers of small molecules on Ru, Rh, Ir and NiAl, derived from measurements (three are those of functionals that match molecular beams, one of them RPBE), the mean absolute error was 0.41 eV (46% of the mean size) in rev-vdW-DF2, 0.50 (55%) in r²SCAN+rVV10, 0.35 (39%) in optB88-vdW and 0.16 (18%) in RPBE. On average rev-vdW-DF2 put the 7 from the gas 0.56 eV (77%) too low, the 5 splittings on the surface 0.29 eV (31%) too low and the 3 recombinations 0.28 eV (22%) too high. In rev-vdW-DF2, 29 differences between them of over 0.2 eV (0.87 on average) were 58% off, and 86% had the right sign. So rev-vdW-DF2 missed our pass mark (0.2 eV and 25%, with differences under 50% off and 85% right in sign). RPBE met it. Trends between faces are barely tested. No measured case had a halogen, a precursor or a large ligand, or was on Mo or a silicide.", "Against 9 binding energies of H, O and small molecules on Ru, Rh and Ir, derived from measurements, the mean absolute error was 0.33 eV (29% of the mean size) in rev-vdW-DF2, 0.49 (43%) in r²SCAN+rVV10, 0.33 (29%) in optB88-vdW and 0.29 (25%) in RPBE. In rev-vdW-DF2, all of them were too strong. RPBE's error is mostly that of NH₃ and two alkanes, which it binds too weakly or not at all. In rev-vdW-DF2, 7 differences between them of over 0.2 eV (0.61 on average) were 25% off, and 100% had the right sign. So rev-vdW-DF2 missed our pass mark (0.2 eV and 25%, with differences under 50% off and 85% right in sign). Trends between faces are barely tested. No measured case had a halogen, a precursor or a large ligand, or was on Mo or a compound."], "this_network": {"fragments": 22, "steps": {"with a saddle": 28, "with no saddle on their lowest proposed path": 1, "with an estimated top": 1, "dropped, since a fragment of theirs falls apart by itself": 2}, "layers": 6}, "how_steps_are_given": "Each functional's list is the reaction energy and the barrier (electronic, in eV), and log10 of the rate constant per second at 200, 300 and 400 °C. All are for the bare face, and count from reactants that lie apart, so crowding changes them. A rate is the constant times each reactant's coverage, and a landing's is for one site at its dose's pressure. The bonds and the prefactor are rev-vdW-DF2's, and the prefactor goes with the electronic barrier at 300 °C. The lists of fastest steps rank only scissions, chosen transfers and desorption, and not additions or most other reverse steps, which may be faster.", "cycle": {"simulation": "rev-vdW-DF2's at 400 °C", "outcome": "etching", "route": "A closed route for one unit of film, which doesn't run at any useful rate. It's pieced together from the commonest steps in any of that simulation's cycles, with a preference for taking up a co-reactant and for ordinary by-products.", "net": {"reaction": "MoF6(g) + 3/2 N2H4(g) → Mo(s) + 3/2 N2(g) + 6 HF(g)", "electronic energy, and free energy at 200, 300 and 400 °C with each gas at 1 bar, in eV": {"rev-vdW-DF2": [1.12, -2.59, -3.28, -3.99], "r²SCAN+rVV10": [1.45, -2.26, -2.95, -3.66], "optB88-vdW": [1.37, -2.34, -3.03, -3.74], "RPBE": [0.53, -3.17, -3.87, -4.57]}, "agreement": "The functionals agree on the sign at 300 °C, where they differ by up to 0.92 eV, or 28% of its mean size.", "by_other_methods": {"about": "Enthalpy at 298 K, partly from measurement. The gases and the solid's free atoms are in each method, in Gaussians, with rev-vdW-DF2's vibrations. The atoms condense by their elements' measured enthalpies of sublimation (CRC Handbook, 2000), and a compound forms from its elements in rev-vdW-DF2. It has no spin–orbit coupling, whose lowering of a heavy atom would put deposition further downhill. No rate or simulation uses it. Against the tabulated enthalpies of 12 reductions of gaseous halides and oxides by H₂, the mean absolute error was 0.46 eV (20% of the mean size) in ωB97M-V, 0.55 (23%) in ωB97M(2) and 0.35 (15%) in CCSD(T). So ωB97M-V missed our pass mark (0.5 eV and 15%). On the 26 reactions by which the slabs' methods were checked, the mean absolute error was 0.72 eV (21% of the mean size) in ωB97M-V, 0.85 (25%) in ωB97M(2) and 0.32 (9.4%) in CCSD(T). On the 3 that burn ligands, the mean absolute error was 1.68 eV (2.7% of the mean size) in ωB97M-V, 1.68 (2.7%) in ωB97M(2) and 0.32 (2.1%) in CCSD(T) (on the 1 that gave a value). No scored case had Rh or Ir.", "enthalpy_at_25_°C_eV": {"CCSD(T)": -2.55, "ωB97M-V": -1.75, "ωB97M(2)": -1.62}}}, "doses": [{"dose": "MoF6", "sum": "MoF6(g) → Mo(s) + 6 F*", "steps": [{"step": "MoF6(g) → MoF6*", "rev-vdW-DF2": [-3.25, 0.0, 3.7, 3.7, 3.7], "r²SCAN+rVV10": [-4.07, 0.0, 3.7, 3.7, 3.7], "optB88-vdW": [-3.51, 0.0, 3.7, 3.7, 3.7], "RPBE": [-2.6, 0.0, 3.7, 3.7, 3.7]}, {"step": "MoF6* → MoF5* + F*", "rev-vdW-DF2": [-2.36, 0.08, 10.4, 10.5, 10.6], "r²SCAN+rVV10": [-2.43, 0.0, 12.9, 12.7], "optB88-vdW": [-2.21, 0.06, 10.6, 10.7, 10.8], "RPBE": [-1.73, 0.35, 7.5, 8.1, 8.6], "bonds_at_the_saddle": "Mo–F 2.20 Å", "log10_prefactor": 11.2}, {"step": "MoF5* → MoF3* + 2 F*", "note": "Its lowest proposed path had no saddle. Any further barrier is the height of a pose on that path over the lowest one. In DFT further bonds parted beyond its top. No minimum was found for MoF4*, whose pieces stand for it.", "rev-vdW-DF2": [-2.02, 0.1], "r²SCAN+rVV10": [-1.79, 0.13], "optB88-vdW": [-2.01, 0.12], "RPBE": [-2.52, 0.15], "log10_prefactor": 14.0}, {"step": "MoF3* → MoF2* + F*", "rev-vdW-DF2": [0.0, 0.18, 11.0, 11.3, 11.5], "r²SCAN+rVV10": [0.08, 0.24, 10.3, 10.8, 11.1], "optB88-vdW": [-0.01, 0.17, 11.1, 11.4, 11.6], "RPBE": [-0.1, 0.1, 11.8, 12.0, 12.1], "bonds_at_the_saddle": "Mo–F 3.01 Å", "log10_prefactor": 12.9}, {"step": "MoF2* → MoF* + F*", "rev-vdW-DF2": [0.12, 0.29, 9.8, 10.4, 10.8], "r²SCAN+rVV10": [0.23, 0.38, 8.9, 9.6, 10.1], "optB88-vdW": [0.1, 10.0, 10.5, 10.9], "RPBE": [0.02, 0.21, 10.7, 11.1, 11.4], "bonds_at_the_saddle": "Mo–F 3.20 Å"}, {"step": "MoF* → Mo* + F*", "rev-vdW-DF2": [0.3, 0.48, 7.8, 8.7, 9.3], "r²SCAN+rVV10": [0.43, 0.6, 6.5, 7.7, 8.4], "optB88-vdW": [0.27, 0.45, 8.1, 8.9, 9.5], "RPBE": [0.21, 0.42, 8.5, 9.2, 9.8], "bonds_at_the_saddle": "Mo–F 3.62 Å", "log10_prefactor": 12.9}, {"step": "Mo* → Mo(s)", "reaction_energy_eV": {"rev-vdW-DF2": -0.21, "r²SCAN+rVV10": -0.24, "optB88-vdW": -0.19, "RPBE": -0.17}}]}, {"dose": "N2H4", "sum": "3/2 N2H4(g) + 6 F* → 3/2 N2(g) + 6 HF(g)", "steps": [{"step": "N2H4(g) → N2H4*", "times": "3/2", "rev-vdW-DF2": [-1.47, 0.0, 5.2, 5.1, 5.1], "r²SCAN+rVV10": [-1.61, 0.0, 5.2, 5.1, 5.1], "optB88-vdW": [-1.46, 0.0, 5.2, 5.1, 5.1], "RPBE": [-0.7, 0.0, 5.2, 5.1, 5.1]}, {"step": "N2H4* + F* → NH2NH* + HF*", "times": "3/2", "rev-vdW-DF2": [0.36, 0.56, 7.5, 8.4, 9.0], "r²SCAN+rVV10": [0.31, 0.5, 8.0, 8.8, 9.4], "optB88-vdW": [0.43, 0.61, 6.9, 7.9, 8.6], "RPBE": [0.49, 0.73, 5.7, 6.9, 7.7], "bonds_at_the_saddle": "N–H 1.99 Å, H–F 0.99 Å", "log10_prefactor": 13.3}, {"step": "NH2NH* → NHNH* + H*", "times": "3/2", "rev-vdW-DF2": [-0.18, 0.81, 6.5, 7.7, 8.5], "r²SCAN+rVV10": [-0.23, 0.88, 5.8, 7.1, 8.0], "optB88-vdW": [-0.17, 0.88, 5.8, 7.1, 8.0], "RPBE": [-0.16, 0.89, 5.8, 7.0, 8.0], "bonds_at_the_saddle": "N–H 1.47 Å", "log10_prefactor": 14.8}, {"step": "NHNH* → NHN* + H*", "times": "3/2", "rev-vdW-DF2": [-0.48, 0.65, 7.9, 8.8, 9.4], "r²SCAN+rVV10": [-0.52, 0.7, 7.3, 8.3, 9.1], "optB88-vdW": [-0.44, 0.76, 6.7, 7.8, 8.6], "RPBE": [-0.21, 0.87, 5.5, 6.8, 7.8], "bonds_at_the_saddle": "N–H 1.35 Å", "log10_prefactor": 14.5}, {"step": "NHN* → N2* + H*", "times": "3/2", "rev-vdW-DF2": [-0.58, 0.81, 5.9, 7.2, 8.1], "r²SCAN+rVV10": [-0.68, 0.83, 5.7, 7.0, 8.0], "optB88-vdW": [-0.55, 0.82, 5.9, 7.2, 8.1], "RPBE": [-0.56, 0.59, 8.3, 9.2, 9.8], "bonds_at_the_saddle": "N–H 1.27 Å", "log10_prefactor": 14.3}, {"step": "N2* → N2(g)", "times": "3/2", "rev-vdW-DF2": [1.41, 1.41, 1.6, 4.1, 5.9], "r²SCAN+rVV10": [1.54, 1.54, 0.1, 2.9, 4.9], "optB88-vdW": [1.26, 1.26, 3.2, 5.4, 7.0], "RPBE": [0.43, 0.43, 12.0, 12.7], "log10_prefactor": 16.5}, {"step": "F* + H* → HF*", "times": "9/2", "rev-vdW-DF2": [1.51, 1.6, -3.3, -0.4, 1.7], "r²SCAN+rVV10": [1.59, 1.7, -4.3, -1.3, 0.9], "optB88-vdW": [1.6, 1.7, -4.3, -1.2, 1.0], "RPBE": [1.55, 1.69, -4.2, -1.2, 1.0], "bonds_at_the_saddle": "F–H 1.18 Å", "log10_prefactor": 13.7}, {"step": "HF* → HF(g)", "times": "6", "rev-vdW-DF2": [0.53, 0.53, 9.0, 9.9, 10.5], "r²SCAN+rVV10": [0.64, 0.64, 7.8, 8.9, 9.7], "optB88-vdW": [0.52, 0.52, 9.0, 9.9, 10.6], "RPBE": [0.26, 0.26, 11.9, 12.3, 12.6], "log10_prefactor": 14.5}]}]}, "competing_reactions": {"fastest_steps_of_each_reactant_and_ligand": {"MoF6*": [{"step": "MoF6* → MoF5* + F*", "values": "as above"}, {"step": "MoF6* + H* → MoF5* + HF*", "note": "Its top isn't a converged saddle, but is held where a learned potential's was. In DFT further bonds parted beyond its top.", "rev-vdW-DF2": [-0.85, 8.2, 8.7, 9.1], "r²SCAN+rVV10": [-0.84, 0.02, 10.9, 11.0, 11.0], "optB88-vdW": [-0.62, 0.25, 8.5, 8.9, 9.3], "RPBE": [-0.18, 0.59, 4.9, 6.0, 6.8], "log10_prefactor": 11.1}, {"step": "MoF6* → MoF6(g)", "rev-vdW-DF2": [3.25, 3.25, -20.0, -14.2, -10.0], "r²SCAN+rVV10": [4.07, 4.07, -28.7, -21.3, -16.1], "optB88-vdW": [3.51, 3.51, -22.8, -16.4, -12.0], "RPBE": [2.6, 2.6, -13.2, -8.5, -5.2], "log10_prefactor": 14.4}], "N2H4*": [{"step": "N2H4* → 2 NH2*", "rev-vdW-DF2": [-2.86, 0.26, 11.2, 11.6, 11.9], "r²SCAN+rVV10": [-3.1, 0.33, 10.4, 11.0, 11.3], "optB88-vdW": [-2.92, 0.22, 11.6, 11.9, 12.2], "RPBE": [-2.84, 11.0, 11.5, 11.8], "bonds_at_the_saddle": "N–N 1.74 Å", "log10_prefactor": 13.9}, {"step": "N2H4* → NH2NH* + H*", "rev-vdW-DF2": [-1.15, 0.46, 9.6, 10.2, 10.6], "r²SCAN+rVV10": [-1.28, 0.47, 9.5, 10.1, 10.5], "optB88-vdW": [-1.17, 0.5, 9.2, 9.9, 10.3], "RPBE": [-1.06, 0.57, 8.4, 9.2, 9.7], "bonds_at_the_saddle": "N–H 1.32 Å", "log10_prefactor": 14.2}, {"step": "N2H4* + F* → NH2NH* + HF*", "values": "as above"}, {"step": "N2H4* → N2H4(g)", "rev-vdW-DF2": [1.47, 1.47, 1.8, 4.4, 6.2], "r²SCAN+rVV10": [1.61, 1.61, 0.4, 3.3, 5.2], "optB88-vdW": [1.46, 1.46, 2.0, 4.6, 6.3], "RPBE": [0.7, 0.7, 10.1, 11.2, 12.0], "log10_prefactor": 17.4}]}, "the_precursor_alone": {"about": "One dose and purge of the precursor on the clean face at 400 °C, in rev-vdW-DF2's simulation.", "gases_given_off_less_taken_up_per_nm2": {"MoF5(g)": 46, "MoF6(g)": -42, "MoF4(g)": 0.0057}, "left_on_each_nm2": {"F*": 20, "Mo*": 0.97}, "doubt": "For its gases to leave at 400 °C, the model's crowding has to weaken their binding: MoF5's by at least 2.2 eV. On a real face they may stay, or react in another way.", "one_of_its_routes": "MoF6(g) → MoF5(g) + F*", "steps": [{"step": "MoF6(g) → MoF6*", "values": "as above"}, {"step": "MoF6* → MoF5* + F*", "values": "as above"}, {"step": "MoF5* → MoF5(g)", "rev-vdW-DF2": [4.95, 4.95, -33.0, -24.0, -17.7], "r²SCAN+rVV10": [5.63, 5.63, -40.2, -29.9, -22.7], "optB88-vdW": [5.0, 5.0, -33.5, -24.4, -18.0], "RPBE": [3.46, 3.46, -17.2, -10.9, -6.5], "log10_prefactor": 19.5}]}, "by_thermodynamics": {"about": "Each reactant's most favourable overall reaction by itself or with the film, whatever its rate, among the calculated solids and this network's gases, by rev-vdW-DF2's free energy at 300 °C.", "MoF6": "none", "N2H4": {"reaction": "4 Mo(s) + N2H4(g) → 2 Mo2N(s) + 2 H2(g)", "electronic energy, and free energy at 200, 300 and 400 °C with each gas at 1 bar, in eV": {"rev-vdW-DF2": [-2.49, -3.43, -3.52, -3.62], "r²SCAN+rVV10": [-2.29, -3.23, -3.32, -3.42], "optB88-vdW": [-2.59, -3.53, -3.63, -3.73], "RPBE": [-1.28, -2.22, -2.32, -2.42]}, "agreement": "The functionals agree on the sign at 300 °C, where they differ by up to 1.31 eV, or 41% of its mean size."}}, "decomposition_in_the_gas": {"method": "Single points in Gaussian bases in our DFT code, on PBE0-D3(BJ) structures, for the single steps that a search with the learned potential OrbMol-v2 found likeliest. Saddles have transition-state theory's rates, and bonds that break without one a ceiling, from rejoining at every collision. The rates are for 10 Pa of the vapour in 100 Pa of N2, and are forward ones alone, so less is lost where the products rejoin. Surfaces, chains and routes of several steps aren't counted, and can be far faster. Against 5 measured rates of silanes' and aluminium alkyls' eliminations at high pressure, the rates were off by a mean factor of 18.1 in ωB97M-V, 19.8 in PBE0-D3(BJ) and 86.0 in r²SCAN-D4. As free-energy barriers, in ωB97M-V, 8 differences between them of over 0.2 eV (0.68 on average) were 29% off, and 100% had the right sign. So ωB97M-V missed our pass mark (tenfold, with differences under 50% off and 85% right in sign). No transition metal's rate was checked, nor the slowing at low pressure. These rates aren't in the simulation.", "MoF6": {"fastest_at_400_°C": "MoF6 → MoF5 + F", "log10 of a ceiling on the calculated channels' forward rate per second at 200, 300 and 400 °C": {"ωB97M-V": [-19.4, -12.8, -8.2], "PBE0-D3(BJ)": [-20.0, -13.2, -8.6], "r²SCAN-D4": [-26.0, -18.2, -12.8], "ωB97M(2)": [-21.4, -14.5, -9.6], "CCSD(T)": [-19.9, -13.2, -8.6]}}, "N2H4": {"fastest_at_400_°C": "N2H4 → 2 NH2", "doubts": ["The total lacks N2H4 → NHNH + H2, which has no rate but may be faster."], "log10 of a ceiling on the calculated channels' forward rate per second at 200, 300 and 400 °C": {"ωB97M-V": [-16.7, -11.6, -8.0], "PBE0-D3(BJ)": [-16.1, -11.1, -7.6], "r²SCAN-D4": [-13.5, -9.0, -5.9], "ωB97M(2)": [-16.8, -11.7, -8.1], "CCSD(T)": [-15.6, -10.7, -7.3]}}}}, "simulated_growth": {"about": "Simulated every 25 °C. Growth is the metal's atoms a nm² in the last cycle, and counts from 0.15. It's unlimited, as in chemical vapour deposition, if it's over 30 or if a dose of the precursor by itself still deposits over a quarter as much after 200 to 1,900 s of it, on the shared steps, which lack any traps or routes that this cycle's add. That deposit may then still be changing, by tenfold or more. What one reactant deposits otherwise is named at about that share, and etching is a net loss of the metal. Such rates assume an endless supply of gas. Self-limited growth needn't be saturated, since the cycle may clear the residues that stop a reactant by itself. A window is where growth is self-limited, the metal's share of the deposit is within 9 at.% of the film's, the precursor doesn't go on depositing with its residues, and no foreign solid is named. One is named only if it's favoured at the end of every dose (in unlimited growth, of the precursor's), among the elements and the incomplete set of compounds, nearly all binary, that were calculated. The face also has to hold over one atom a nm² of each of its foreign elements, even if only in whole ligands, so a solid may be favoured within a window too. Of several, the one that gains most for each of its atoms is named, though another may be more stable. Where the cycles swing, and no solid passes that test in all of them, one that passes it in over half of them is named. All four functionals put every checked deposition from a halide, a carbonyl or RuO4 too far uphill, by about half of its enthalpy's mean size, so a lack of growth, or etching, may be false even where they agree.", "doubt": "Near or below the simulated amounts of F* and N*, DFT's layers rebuild the face or react, so their saturation is unsure, and a real face may go on reacting.", "rev-vdW-DF2": {"outcomes": {"50 to 150 °C": "no growth of Mo, with solid MoN favoured", "175 to 225 °C": "etching, with solid MoN favoured", "250 to 275 °C": "etching, with solid Mo2N favoured", "300 to 650 °C": "etching"}, "°C": [100, 150, 200, 250, 300, 350, 400], "Mo in a cycle": [0, 0, -3.8, -3.8, -3.8, -3.9, -5.5], "Mo from the precursor alone": [0, 0, 0, 0, 0, 0, 0], "at_150_°C_where_the_cycles_give_no_growth": {"left_on_each_nm2": {"N*": 14, "F*": 12, "Mo*": 0.12, "H*": 0.063}}}, "r²SCAN+rVV10": {"outcomes": {"50 to 200 °C": "no growth of Mo, with solid MoN favoured", "225 to 275 °C": "etching, with solid MoN favoured", "300 to 650 °C": "etching"}, "°C": [100, 150, 200, 250, 300, 350, 400], "Mo in a cycle": [0, 0, 0, -3.8, -3.8, -3.8, -3.6], "Mo from the precursor alone": [0, 0, 0, 0, 0, 0, 0], "at_200_°C_where_the_cycles_give_no_growth": {"left_on_each_nm2": {"F*": 17, "N*": 14, "H*": 0.52, "Mo*": 0.1}}}, "optB88-vdW": {"outcomes": {"50 to 175 °C": "no growth of Mo, with solid MoN favoured", "200 to 275 °C": "etching, with solid MoN favoured", "300 to 650 °C": "etching"}, "°C": [100, 150, 200, 250, 300, 350, 400], "Mo in a cycle": [0, 0, -1.6, -3.8, -3.9, -3.9, -4.5], "Mo from the precursor alone": [0, 0, 0, 0, 0, 0, 0], "at_175_°C_where_the_cycles_give_no_growth": {"left_on_each_nm2": {"F*": 17, "N*": 14, "Mo*": 0.24}}}, "RPBE": {"outcomes": {"50 °C": "no growth of Mo", "75 to 100 °C": "no growth of Mo, with solid MoF3 favoured", "125 °C": "etching, with solid MoF3 favoured", "150 °C": "etching, with solid Mo2N favoured", "175 to 650 °C": "etching"}, "°C": [100, 150, 200, 250, 300, 350, 400], "Mo in a cycle": [0, -4.0, -220, -160, -130, -200, -420], "Mo from the precursor alone": [0, 0, -220, -160, -130, -200, -420], "at_100_°C_where_the_cycles_give_no_growth": {"left_on_each_nm2": {"N*": 11, "F*": 11, "Mo*": 0.18, "H*": 0.1}}}, "rev-vdW-DF2, if every adsorbate crowds every other": {"50 to 125 °C": "no growth of Mo, with solid MoN favoured", "150 to 275 °C": "no growth of Mo, with solid MoF3 favoured", "300 °C": "etching, with solid MoF3 favoured", "325 to 650 °C": "etching"}, "rev-vdW-DF2, if a metal atom can join or leave the film with one halogen, as at a kink": {"50 to 75 °C": "no growth of Mo, with solid MoN favoured", "100 to 225 °C": "etching, with solid MoN favoured", "250 to 275 °C": "etching, with solid Mo2N favoured", "300 to 650 °C": "etching"}}, "one_simulated_cycle": {"about": "Cycle 3 of rev-vdW-DF2's simulation at 400 °C, on each nm². Only the largest amounts are given.", "doses": [{"dose": "MoF6", "gases_given_off_less_taken_up": {"MoF5(g)": 46, "MoF6(g)": -41, "N2(g)": 0.13, "MoF4(g)": 0.0057}, "left_after_its_purge": {"F*": 20, "N*": 6.7, "Mo*": 0.97}}, {"dose": "N2H4", "gases_given_off_less_taken_up": {"H2(g)": 19000, "N2H4(g)": -9500, "N2(g)": 9500, "MoF6(g)": 0.046}, "left_after_its_purge": {"N*": 6.9, "F*": 4.5, "Mo*": 0.97, "MoF2*": 0.57, "MoF*": 0.44, "MoF3*": 0.087}}]}, "simulated_window_up_to_400_°C": {"rev-vdW-DF2": "none", "r²SCAN+rVV10": "none", "optB88-vdW": "none", "RPBE": "none", "agreement": "No functional has one.", "rev-vdW-DF2, if every adsorbate crowds every other": "none", "rev-vdW-DF2, if a metal atom can join or leave the film with one halogen, as at a kink": "none"}}